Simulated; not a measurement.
{"formula": "CaBr2·6H2O", "space_group": "P321", "property": "point defect", "of": {"defect": "H vacancy", "site": ["H", "6g", 0.0968, 0.4229, 0.0984]}, "method": {"name": "r²SCAN+rVV10 supercell at one k-point, searched from several starting structures in PBEsol, corrected for its size, and set against HSE06's band edges", "program": "VASP 6.6.1, with our DFT code for the band edges and the permittivity, and pydefect 0.10.1 for the correction"}, "notes": ["The remaining notes are on the crystal's structure and ground state.", "The gap in r²SCAN+rVV10 is typically 20 to 30% too narrow, by our tests."], "caution": "Some of these results are doubtful; see the notes after them.", "values": {"host_band_gap_eV": 5.37, "stable_charges": [1, 0, -1], "transition_levels": [{"charges": "+1/0", "above_valence_band_eV": 0.97, "below_conduction_band_eV": 4.4}, {"charges": "0/-1", "above_valence_band_eV": 1.08, "below_conduction_band_eV": 4.29}], "formation_energy_with_fermi_level_at_valence_band_top_eV": {"+1": 1.12, "0": 2.1, "-1": 3.18}, "formation_energy_with_fermi_level_in_mid_gap_eV": 0.49, "growth_for_these_energies": {"favours_the_defect": "most", "chemical_potentials_from_elements_at_0_K_eV": {"H": -0.79}, "in_equilibrium_with": ["Br₂ gas at 1000 K and 1 bar", "solid H₂O from the Materials Project", "solid Ca(OH)₂ from the Materials Project"]}, "opposite_growth": {"chemical_potentials_from_elements_at_0_K_eV": {"H": -0.71}, "in_equilibrium_with": ["H₂ gas at 1000 K and 1 bar"], "adds_to_formation_energy_eV": 0.08}, "unpaired_electrons": {"+1": 0, "0": 1, "-1": 0}, "capture_of_a_carrier": {"charge_before": 0, "captures": "electron", "zero_phonon_line_eV": 4.29, "relaxation_energy_eV": 2.24, "mean_phonon_energy_meV": 70, "huang_rhys_factor": null, "classical_barrier_to_nonradiative_capture_eV": 0.47, "emission_peak_if_radiative_eV": 2.04, "emission_width_at_300_K_eV": 1.0}}, "structure": {"cell": {"a": 8.053, "c": 3.903}, "sites": [["Ca", "1a", 0, 0, 0], ["O", "3e", 0.3015, 0, 0], ["O", "3f", 0.7952, 0, 0.5], ["H", "6g", 0.0968, 0.4229, 0.0984], ["H", "6g", 0.1097, 0.7759, 0.5286], ["Br", "2d", "1/3", "2/3", 0.4447]], "relaxed_in": "r²SCAN+rVV10", "starting_structure": "a measured one from the Crystallography Open Database"}, "ground_state": {"method": "r²SCAN+rVV10", "program": "our DFT code", "energy_above_hull_meV_per_atom": 0, "magnetic_order": "none"}, "notes_on_the_results": {"notes": ["Charges from +1 to −1 were calculated, in a supercell of 126 atoms whose images lie 11.2 Å apart. There, at one mean-value k-point, away from Γ, VASP relaxed six defect structures with PBEsol, and then, with r²SCAN+rVV10, the best at each charge that the defect held. A relaxation stops, often at its first step in the second functional, once it is predicted to gain under 4 meV more in the first or 8 meV in the second, and that gain is counted. One that runs out of steps may have up to 50 meV left. The size correction (after Kumagai and Oba) uses a static permittivity of 5.4 to 9.3 by axis. Of two sites it is on the one that is lowest at a charge of −1, by 0.09 eV in PBEsol. Its other charges were started only there, and on another site its levels may differ.", "Aligned by the mean electrostatic potential, HSE06's valence-band top lies 0.44 eV below r²SCAN+rVV10's, and its conduction-band bottom 0.38 eV above r²SCAN+rVV10's, whose gap is 4.54 eV with the supercell's settings. Unless it is said below, a deep level stays put while those edges move, so its depth changes by that edge's shift.", "At a charge of −1, one H atom nearby moves 1.1 Å, to lie between two empty sites, and then has 1 O at 1.04 Å. At a charge of 0, with one unpaired electron and 96% of the atoms' spin on one O and one Br, its nearest O (at first 0.97 Å away) moves about 0.15 Å inwards. At a charge of +1, one Br atom nearby moves 1.3 Å towards the site, and then has 1 O at 1.83 Å.", "At a charge of 0 the defect can capture an electron from the conduction-band bottom, which frees 4.29 eV. The atoms then move, by 8.1 amu^½ Å in mass-weighted distance, and give 2.24 eV to phonons, so the emission peaks at 2.04 eV. Of that relaxation, 0.44 eV is the correction for the cell's size, mostly for the ions' polarisation beyond it. The motion and its forces are only those within the cell. By the forces that set off that motion, the phonons' mean energy is 70 meV, and so the Huang–Rhys factor is 32. That makes the band 0.93 eV wide at half its height in the cold, and 1.00 eV at 300 K. The two states' parabolas cross 0.47 eV up, which is the classical barrier to capture without light. Any error in HSE06's gap passes into these energies. Stiff modes rule the phonons' mean energy, and far softer ones the atoms' motion, so that Huang–Rhys factor can't be trusted. In our tests in GaN, this method's emission peaks were 0.15 to 0.9 eV too low.", "Br₂, H₂ and O₂ are taken as no richer than at 1000 K and 1 bar, and all else is at 0 K. With the Fermi level less than 2.19 eV below the conduction-band bottom its energy is below zero, so it would form until it had pushed the Fermi level back.", "By this method, the last hole at a charge of +1 is bound hardly more deeply, if at all, than one that traps itself in the perfect crystal, which gains 0.91 eV with its self-interaction avoided. So it may belong or pass to the host, and that charge may not be stable. The charge 0 is stable by only 0.05 eV, which is within this method's error, so it may not be stable at all. Only the nearest neighbours are listed, so longer bonds may be left out. HSE06 often makes so wide a gap too narrow, by a few tenths of an eV or, in the widest, by over 2 eV, so levels may lie further from one edge or both than is given, and one just inside the true gap may be missed. The edges' error also passes into the formation energies of charged states, and of those with a shallow or localised carrier.", "The remaining notes are on the crystal's structure and ground state.", "Its volume ends 5% smaller than in the measured structure from which it began. The calculation leaves out thermal and zero-point expansion."], "on_the_method": {"known_error": "This sort of defect wasn't checked systematically, but donors' levels deeper than 0.1 eV were 0.4 eV from measured ones on average, and anion vacancies' 0.6 eV; formation energies were 0.5 eV off for Schottky and Frenkel pairs, nearly all in halides, and a like calculation of neutral oxygen vacancies was 0.8 eV off."}}, "run_times": {"this_property": ["Our DFT code, r²SCAN single point, 2 runs (21 atoms): 8 s (45 k-points) and 10 s (250 k-points) on 4 vCPUs (AMD EPYC).", "Our DFT code, r²SCAN single point with band energies (21 atoms, 45 k-points, bands at 71 k-points): 7 s on 16 vCPUs (AMD EPYC).", "Our DFT code, r²SCAN single point with band energies (21 atoms, 45 k-points, bands at 4 k-points): 9 s on 4 vCPUs (AMD EPYC).", "Our DFT code, HSE06 single point (21 atoms, 36 k-points): 20 s on 16 vCPUs (Intel Xeon).", "Our DFT code, r²SCAN single point with band energies (21 atoms, 128 k-points, bands at 4 k-points): 12 s on 4 vCPUs (AMD EPYC).", "Our DFT code, r²SCAN DFPT Γ-point phonons, permittivity and Born charges with their ground state (21 atoms, 45 k-points, further k-points of its own for the field's response): 29 s on 16 vCPUs (AMD EPYC).", "pydefect, finite-size charge corrections, 7 runs: 2 to 4 s each on 4 vCPUs, summing to 21 s.", "Its runs, timed or not, include those on the perfect crystal, and any on an element, but not those behind its hull of competing phases."]}}